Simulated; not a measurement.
{"formula": "ScMg2In", "space_group": "Amm2", "property": "optical response and colour of a metal", "method": {"name": "r²SCAN", "program": "dft", "known_error": "In our tests on 21 metals, its reflectance near 633 nm missed the measured one by 4 percentage points in the median, but by 19 to 28 in copper, TiN and AuAl₂, and in an earlier test by 38 in VN."}, "notes": ["The spectrum is that of independent particles, without local fields or spin–orbit coupling. The free electrons' damping isn't calculated, but taken as 0.1 eV. The transitions between bands are smeared by 0.1 eV, and their lifetimes, which would smooth peaks and dips, are left out.", "A reflectance is a flat surface's at normal incidence, and the colour is that of its mirror reflection in daylight. They and ε are means over polarisations. The film is free-standing and has that mean ε, and the sunlight is AM1.5G. The sphere is far smaller than the wavelength, and a value for a range is a mean over photon energy. The dip is the lowest clear local minimum from 390 to 750 nm, and its place is only rough.", "The lowest plasmon is taken as the first energy at which ε₁ rises through zero with an ε₂ under 2, or under 5 if that zero is sharp. The strongest peak of energy loss can lie far higher. Over 8 eV ε₁ often grazes zero, so the plasmon can be many eV wide, and another zero could have counted. Its energy hasn't been tested against measurement."], "values": {"unscreened_plasma_energy_of_free_electrons_eV": 3.86, "least_unscreened_plasma_energy_over_polarisations_eV": 3.57, "polarisation_of_plasmon_and_onset": "along c", "lowest_plasmon_eV": 12.1, "interband_onset_eV": null, "reflectance_percent": {"450 nm": 51, "550 nm": 57, "633 nm": 61, "650 nm": 62}, "permittivity_at_633_nm": {"ε1": -5.7, "ε2": 21}, "dip_in_reflectance": {"wavelength_nm": 400, "reflectance_percent": 51}, "interband_ε2": {"0.5 eV": 49, "0.75 eV": 38, "1 eV": 37, "1.25 eV": 32, "1.5 eV": 26, "2 eV": 20, "3 eV": 14, "5 eV": 5.5}, "plasmonic_quality_−ε1/ε2_at_633_nm": 0.27, "colour_CIELAB": {"L*": 80, "a*": 0, "b*": 5, "C*": 5}, "sunlight_absorbed_by_an_opaque_piece_percent": 40, "daylight_through_a_10_nm_film_percent": 24, "width_of_hyperbolic_range_eV": 0.0, "absorption_of_a_small_sphere_in_water_um2_per_um3": {"400 to 700 nm": 16, "700 to 1350 nm": 4.7}, "mean_interband_ε2_from_800_to_2500_nm": 36}, "structure": {"cell": {"a": 4.968, "b": 6.708, "c": 10.613}, "sites": [["Sc", "2a", 0, 0, 0], ["Sc", "2b", 0.5, 0, 0.2985], ["Mg", "2a", 0, 0, 0.4829], ["Mg", "2b", 0.5, 0, 0.8122], ["Mg", "4d", 0, 0.2383, 0.7417], ["In", "4e", 0.5, 0.2413, 0.5556]], "relaxed_in": "r²SCAN", "starting_structure": "a calculated one from the Open Quantum Materials Database"}, "ground_state": {"method": "r²SCAN", "program": "dft", "energy_above_hull_meV_per_atom": 55, "magnetic_order": "none"}, "notes_on_the_results": {"notes": ["The free electrons' plasma energy is 3.86 eV (3.9 along a, 3.6 along b and 4.1 along c). The plasmon is given for light polarised along c, where the crystal conducts best. That polarisation's ε₁ first rises through zero at 3.04 eV, but with an ε₂ of 13 that is too damped to count as a plasmon. The lowest zero that is sharp, or has little loss, is the plasmon at 12.10 eV.", "For light polarised along c, the ε₂ of the transitions between bands is already over 1 at 0.3 eV, the lowest energy that is looked at, so no onset is given. A clear window, in which it stays under 1 just above the plasmon, is looked for only where the plasmon lies under 5 eV.", "At 633 nm, depending on the polarisation, it reflects 60% along a, 60% along b and 63% along c, a contrast of 3 points.", "The absorption of a small sphere of it in water has no strong, clear peak between 0.5 and 5 eV, but rises to 69 μm² per μm³ by 5 eV. The sphere's plasmon needs ε₁ near −3.5 and a small ε₂.", "From 0.83 eV to 1.82 eV, ε₁ is negative for one polarisation and positive for another, and that is the widest of several such stretches. But to count as hyperbolic it has to be larger in size than ε₂ in both, and no such range is 0.05 eV wide. Within that stretch it comes nearest at 1.60 eV, where ε is 4.9 + 27i along a, −4.6 + 27i along b and −5.7 + 27i along c.", "The remaining notes are on the crystal's structure and ground state.", "The crystal lies 55 meV per atom above another structure of this formula, one from Alexandria in space group P4/mmm."]}, "run_times": {"this_property": ["r²SCAN single point with independent-particle optics (8 atoms, 320 k-points, 80-point k-mesh for the optics, 107 bands, k·p interpolation between the k-points): 1.7 min on 4 vCPUs (Intel Xeon)."]}}